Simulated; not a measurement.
{"formula": "Y2Ni3Si5", "space_group": "Ibam", "property": "vacancy", "of": {"defect": "Ni vacancy", "site": ["Ni", "4a", 0, 0, 0.25], "charge": 0}, "method": {"name": "r²SCAN supercell, relaxed in a fixed cell", "program": "dft", "known_error": "In 25 pure metals the vacancy's energy was 0.3 eV from the measured one on average and up to 1.1 eV off; no alloy or metallic compound was checked, and of magnetic compounds only two oxides, whose O vacancies were 0.3 and 0.9 eV too high."}, "notes": ["It is in a supercell of 60 atoms that repeats every 9.6 Å.", "In the compound the chemical potential of Ni is at most its element's, and wherever it is lower, the vacancy costs less by as much.", "An element's sites are numbered in the order in which the structure lists them."], "values": {"formation_energy_with_its_atom_put_in_its_element_eV": 2.09, "the_same_with_no_atom_moved_eV": 2.16, "element_as": "ferromagnetic fcc Ni (space group Fm-3m)", "change_of_net_moment_muB": 0.0}, "structure": {"cell": {"a": 9.553, "b": 11.052, "c": 5.637}, "sites": [["Y", "8j", 0.2371, 0.3693, 0], ["Ni", "4a", 0, 0, 0.25], ["Ni", "8j", 0.1136, 0.6334, 0], ["Si", "4b", 0.5, 0, 0.25], ["Si", "8g", 0, 0.236, 0.25], ["Si", "8j", 0.1503, 0.108, 0]], "relaxed_in": "r²SCAN", "starting_structure": "a calculated one from the Materials Project"}, "ground_state": {"method": "r²SCAN", "program": "dft", "energy_above_hull_meV_per_atom": 0, "magnetic_order": "none"}, "notes_on_the_results": {"notes": ["Of the sites that DFT relaxed, the cheapest is Ni1.", "Relaxing moves the nearest atoms: 6 Si by 0.02 Å inwards on average.", "A learned potential (PET-OMat) gave DFT its first guesses, and found no other low minimum by pushing the atoms around this vacancy. Also relaxed: Ni2, 0.29 eV higher (its largest move is Si's 0.10 Å). That comparison is only on the relaxation's coarser k-points."]}, "run_times": {"this_property": ["The learned potential PET-OMat, relaxations of a supercell with a vacancy (59 atoms, 2 defect positions): 37 s on 16 vCPUs (AMD EPYC).", "r²SCAN relaxation in a fixed cell, 3 runs (3×3×3 k-mesh, 4 steps): from 30 s to 43 s (both of those: 59 atoms) on 16 vCPUs (AMD EPYC), summing to 1.8 min.", "r²SCAN single point, 8 runs: from 23 s (20 atoms, 540 k-points) to 2.2 min (59 atoms, 180 k-points) on 16 vCPUs (AMD EPYC), summing to 7.5 min.", "r²SCAN single point (20 atoms, 81 k-points): 17 s on 4 vCPUs (AMD EPYC).", "Together these used 2.7 vCPU-hours.", "Its runs, timed or not, include those on the perfect crystal, but not any shared ones behind its element's energy."]}}